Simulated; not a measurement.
{"formula": "Sr2Pd3CuZn4", "space_group": "P-4m2", "property": "plasma frequency and Fermi velocity", "method": {"name": "r²SCAN", "program": "The DFT code and BoltzTraP2 26.3.1", "known_error": "In our tests on 28 metals, its plasma frequencies missed the measured ones by 13% in the median and were mostly too high, most of all in the magnets Fe and FeSn, at 1.7 and 2.6 times the measured."}, "notes": ["BoltzTraP2 interpolated the bands from 660 irreducible k-points. The sums over the Fermi surface are at 300 K, without spin–orbit coupling. The plasma frequency is Drude's, unscreened. All electrons are taken to have one mean free path λ, which isn't calculated. Correlations that make electrons heavier are left out."], "structure": {"cell": {"a": 4.381, "c": 10.168}, "sites": [["Sr", "2g", 0, 0.5, 0.2456], ["Pd", "1a", 0, 0, 0], ["Pd", "2g", 0, 0.5, 0.628], ["Cu", "1b", 0.5, 0.5, 0], ["Zn", "1c", 0.5, 0.5, 0.5], ["Zn", "1d", 0, 0, 0.5], ["Zn", "2g", 0, 0.5, 0.8785]], "relaxed_in": "r²SCAN", "starting_structure": "a calculated one from the Alexandria database"}, "values": {"plasma_frequency_eV": 4.75, "rms_fermi_velocity_1e5_m_per_s": 6.85, "resistivity_times_mean_free_path_1e-16_ohm_m2": 15.8, "lowest_plasma_frequency_eV": 3.28, "highest_plasma_frequency_eV": 5.34, "resistivity_times_mean_free_path_along_best_axis_1e-16_ohm_m2": 13.0, "resistivity_times_mean_free_path_along_worst_axis_1e-16_ohm_m2": 27.7}, "ground_state": {"method": "r²SCAN", "program": "dft", "energy_above_hull_meV_per_atom": 38, "magnetic_order": "none"}, "notes_on_the_results": {"notes": ["The plasma frequency is 5.34 eV in the ab plane and 3.28 along c, with a root mean square of 4.75. On their own k-mesh, these sums have 0.36 states per eV and atom at the Fermi level.", "The resistivity times λ is 13.0 × 10⁻¹⁶ Ω m² in the ab plane and 27.7 along c, with a harmonic mean of 15.8."]}, "run_times": {"this_property": ["r²SCAN single point with band energies (10 atoms, 256 k-points, bands at 50 k-points): 37 s on 4 vCPUs (AMD EPYC).", "r²SCAN single point with band energies, 6 runs (10 atoms, 256 k-points): from 16 s (bands at 115 k-points) to 38 s (bands at 320 k-points) on 16 vCPUs (AMD EPYC), summing to 3.0 min.", "BoltzTraP2, band interpolation and Boltzmann transport, 4 runs (10 atoms, 10 bands): from 8 s (115 irreducible k-points) to 12 s (660 irreducible k-points) on 4 vCPUs (AMD EPYC), summing to 41 s.", "Together these used 53 vCPU-minutes."]}}